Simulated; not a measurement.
{"formula": "C12H16MoO6S4", "space_group": "P-1", "property": "electric field gradients and quadrupole couplings", "method": {"name": "r²SCAN+rVV10", "program": "dft", "known_error": "In our tests on 74 crystals, 83 quadrupole couplings of various elements lay typically 10% from the measured ones, and within 25% four times in five, though small ones can be far off."}, "notes": ["The gradients are for atoms at rest. Vzz is the tensor's principal value of largest size. A coupling is the size of eQVzz/h, for the isotope's tabulated quadrupole moment Q (Stone, IAEA, INDC(NDS)-0833, 2021). A site's number counts its element's sites in the structure's order.", "Our tests had no ²H. Where water or a CH₃, NH₃ or NH₄ group turns, a measured coupling is an average, and can be far smaller.", "The remaining notes are on the crystal's structure and ground state.", "In a crystal of molecules, the gap in r²SCAN+rVV10 was typically 35 to 45% narrower than by G₀W₀ in our tests."], "caution": "Some of these results are doubtful; see the notes after them.", "values": {"sites": {"Mo": {"Vzz_1e21_V_per_m2": 16.8, "asymmetry": 0.64, "isotope": "95Mo", "quadrupole_coupling_size_MHz": 8.95, "highest_NQR_line_MHz": 2.51}, "H1": {"Vzz_1e21_V_per_m2": 2.7, "asymmetry": 0.08, "isotope": "2H", "quadrupole_coupling_size_MHz": 0.186, "highest_NQR_line_MHz": 0.143}, "H2": {"Vzz_1e21_V_per_m2": 2.69, "asymmetry": 0.09, "isotope": "2H", "quadrupole_coupling_size_MHz": 0.186, "highest_NQR_line_MHz": 0.144}, "H3": {"Vzz_1e21_V_per_m2": 2.98, "asymmetry": 0.05, "isotope": "2H", "quadrupole_coupling_size_MHz": 0.206, "highest_NQR_line_MHz": 0.157}, "H4": {"Vzz_1e21_V_per_m2": 2.79, "asymmetry": 0.04, "isotope": "2H", "quadrupole_coupling_size_MHz": 0.193, "highest_NQR_line_MHz": 0.146}, "H5": {"Vzz_1e21_V_per_m2": 2.93, "asymmetry": 0.04, "isotope": "2H", "quadrupole_coupling_size_MHz": 0.203, "highest_NQR_line_MHz": 0.154}, "H6": {"Vzz_1e21_V_per_m2": 2.97, "asymmetry": 0.05, "isotope": "2H", "quadrupole_coupling_size_MHz": 0.205, "highest_NQR_line_MHz": 0.157}, "H7": {"Vzz_1e21_V_per_m2": 2.7, "asymmetry": 0.09, "isotope": "2H", "quadrupole_coupling_size_MHz": 0.187, "highest_NQR_line_MHz": 0.144}, "H8": {"Vzz_1e21_V_per_m2": 2.84, "asymmetry": 0.05, "isotope": "2H", "quadrupole_coupling_size_MHz": 0.196, "highest_NQR_line_MHz": 0.15}, "H9": {"Vzz_1e21_V_per_m2": 3.0, "asymmetry": 0.03, "isotope": "2H", "quadrupole_coupling_size_MHz": 0.208, "highest_NQR_line_MHz": 0.157}, "H10": {"Vzz_1e21_V_per_m2": 2.72, "asymmetry": 0.09, "isotope": "2H", "quadrupole_coupling_size_MHz": 0.188, "highest_NQR_line_MHz": 0.145}, "H11": {"Vzz_1e21_V_per_m2": 2.9, "asymmetry": 0.03, "isotope": "2H", "quadrupole_coupling_size_MHz": 0.2, "highest_NQR_line_MHz": 0.152}, "H12": {"Vzz_1e21_V_per_m2": 2.82, "asymmetry": 0.01, "isotope": "2H", "quadrupole_coupling_size_MHz": 0.195, "highest_NQR_line_MHz": 0.147}, "H13": {"Vzz_1e21_V_per_m2": 2.78, "asymmetry": 0.09, "isotope": "2H", "quadrupole_coupling_size_MHz": 0.192, "highest_NQR_line_MHz": 0.149}, "H14": {"Vzz_1e21_V_per_m2": 3.01, "asymmetry": 0.04, "isotope": "2H", "quadrupole_coupling_size_MHz": 0.208, "highest_NQR_line_MHz": 0.158}, "H15": {"Vzz_1e21_V_per_m2": 2.84, "asymmetry": 0.09, "isotope": "2H", "quadrupole_coupling_size_MHz": 0.196, "highest_NQR_line_MHz": 0.152}, "H16": {"Vzz_1e21_V_per_m2": 2.92, "asymmetry": 0.03, "isotope": "2H", "quadrupole_coupling_size_MHz": 0.202, "highest_NQR_line_MHz": 0.153}, "C1": {"Vzz_1e21_V_per_m2": 2.96, "asymmetry": 0.36}, "C2": {"Vzz_1e21_V_per_m2": 2.4, "asymmetry": 0.5}, "C3": {"Vzz_1e21_V_per_m2": 5.35, "asymmetry": 0.05}, "C4": {"Vzz_1e21_V_per_m2": 3.53, "asymmetry": 0.31}, "C5": {"Vzz_1e21_V_per_m2": 3.24, "asymmetry": 0.31}, "C6": {"Vzz_1e21_V_per_m2": 3.17, "asymmetry": 0.22}, "C7": {"Vzz_1e21_V_per_m2": 2.22, "asymmetry": 0.38}, "C8": {"Vzz_1e21_V_per_m2": 3.32, "asymmetry": 0.23}, "C9": {"Vzz_1e21_V_per_m2": 3.24, "asymmetry": 0.42}, "C10": {"Vzz_1e21_V_per_m2": 5.68, "asymmetry": 0.04}, "C11": {"Vzz_1e21_V_per_m2": 3.68, "asymmetry": 0.27}, "C12": {"Vzz_1e21_V_per_m2": 2.28, "asymmetry": 0.32}, "O1": {"Vzz_1e21_V_per_m2": 16.4, "asymmetry": 0.94, "Vzz_axis": "at 35° to its shortest bond (to C)", "isotope": "17O", "quadrupole_coupling_size_MHz": 10.2, "highest_NQR_line_MHz": 2.72}, "O2": {"Vzz_1e21_V_per_m2": 12.1, "asymmetry": 0.02, "Vzz_axis": "towards a neighbouring S", "isotope": "17O", "quadrupole_coupling_size_MHz": 7.48, "highest_NQR_line_MHz": 2.24}, "O3": {"Vzz_1e21_V_per_m2": 11.6, "asymmetry": 0.1, "Vzz_axis": "towards a neighbouring S", "isotope": "17O", "quadrupole_coupling_size_MHz": 7.16, "highest_NQR_line_MHz": 2.14}, "O4": {"Vzz_1e21_V_per_m2": 12.2, "asymmetry": 0.15, "Vzz_axis": "towards a neighbouring S", "isotope": "17O", "quadrupole_coupling_size_MHz": 7.56, "highest_NQR_line_MHz": 2.26}, "O5": {"Vzz_1e21_V_per_m2": 11.9, "asymmetry": 0.13, "Vzz_axis": "towards a neighbouring S", "isotope": "17O", "quadrupole_coupling_size_MHz": 7.36, "highest_NQR_line_MHz": 2.2}, "O6": {"Vzz_1e21_V_per_m2": 16.7, "asymmetry": 0.89, "Vzz_axis": "at 34° to its shortest bond (to C)", "isotope": "17O", "quadrupole_coupling_size_MHz": 10.3, "highest_NQR_line_MHz": 2.78}, "S1": {"Vzz_1e21_V_per_m2": 24.3, "asymmetry": 0.65, "isotope": "33S", "quadrupole_coupling_size_MHz": 40.9, "highest_NQR_line_MHz": 21.8}, "S2": {"Vzz_1e21_V_per_m2": 6.75, "asymmetry": 0.08, "isotope": "33S", "quadrupole_coupling_size_MHz": 11.3, "highest_NQR_line_MHz": 5.67}, "S3": {"Vzz_1e21_V_per_m2": 24.5, "asymmetry": 0.76, "isotope": "33S", "quadrupole_coupling_size_MHz": 41.2, "highest_NQR_line_MHz": 22.5}, "S4": {"Vzz_1e21_V_per_m2": 6.09, "asymmetry": 0.13, "isotope": "33S", "quadrupole_coupling_size_MHz": 10.2, "highest_NQR_line_MHz": 5.13}}}, "structure": {"cell": {"a": 8.146, "b": 8.253, "c": 12.065, "alpha": 86.94, "beta": 79.29, "gamma": 85.99}, "sites": [["Mo", "2i", 0.2183, 0.2249, 0.1687], ["H", "2i", 0.0264, 0.6049, 0.433], ["H", "2i", -0.0559, 0.1948, 0.627], ["H", "2i", 0.0338, 1.0195, 0.7559], ["H", "2i", 0.1238, 0.2657, 0.9355], ["H", "2i", 0.1261, 0.7715, 0.8865], ["H", "2i", 0.1543, 0.5586, 0.0703], ["H", "2i", 0.1495, 0.2507, 0.561], ["H", "2i", 0.2756, 0.8607, 0.1469], ["H", "2i", 0.2436, 0.5556, 0.2749], ["H", "2i", 0.3353, 0.8292, 0.5209], ["H", "2i", 0.3701, 0.044, 0.9571], ["H", "2i", 0.3759, 0.3547, 0.9426], ["H", "2i", 0.4066, 0.6783, 0.4166], ["H", "2i", 0.4102, 0.7819, 0.9272], ["H", "2i", 0.5161, 0.6962, 0.5288], ["H", "2i", 0.5074, 0.3461, 0.2753], ["C", "2i", 0.0099, 0.8442, 0.9035], ["C", "2i", 0.041, 0.0238, 0.1666], ["C", "2i", 0.0298, 0.2925, 0.6107], ["C", "2i", 0.1204, 0.1743, 0.0032], ["C", "2i", 0.2017, 0.9592, 0.1141], ["C", "2i", 0.2519, 0.0545, 0.0149], ["C", "2i", 0.2555, 0.4851, 0.0975], ["C", "2i", 0.3053, 0.4856, 0.2047], ["C", "2i", 0.3719, 0.3759, 0.0305], ["C", "2i", 0.4429, 0.7624, 0.4729], ["C", "2i", 0.4444, 0.3754, 0.2052], ["C", "2i", 0.4849, 0.303, 0.0987], ["O", "2i", 0.0529, 0.3397, 0.7205], ["O", "2i", 0.1735, 0.503, 0.8365], ["O", "2i", 0.2988, 0.4903, 0.6327], ["O", "2i", 0.3487, 0.945, 0.7481], ["O", "2i", 0.5042, 0.8163, 0.2203], ["O", "2i", 0.4444, 0.1232, 0.5913], ["S", "2i", 0.0031, 0.6908, 0.6728], ["S", "2i", 0.1528, 0.5008, 0.7205], ["S", "2i", 0.2912, 0.0765, 0.3383], ["S", "2i", 0.518, 0.9487, 0.2914]], "relaxed_in": "r²SCAN+rVV10", "starting_structure": "a measured one from the Crystallography Open Database"}, "ground_state": {"method": "r²SCAN+rVV10", "program": "dft", "energy_above_hull_meV_per_atom": 285, "magnetic_order": "none"}, "notes_on_the_results": {"notes": ["By Löwdin's projections, O1's p orbital along the axis of Vzz holds 1.31 electrons, and the two across it 1.75 each on average; O4's p orbital along the axis of Vzz holds 1.45 electrons, and the two across it 1.75 each on average; O6's p orbital along the axis of Vzz holds 1.30 electrons, and the two across it 1.75 each on average. These counts move charge from anions to cations, so they compare only between sites with like neighbours, and to about 0.03 electron. In our tests such counts followed large changes of a gradient, but not always those of about 10%.", "Where the asymmetry is near 1, Vzz's sign and axis say little.", "The remaining notes are on the crystal's structure and ground state.", "Its volume ends 7% smaller than in the measured structure from which it began. The calculation leaves out thermal and zero-point expansion."]}, "run_times": {"this_property": ["r²SCAN+rVV10 single point with electric field gradients (78 atoms, 60 k-points): 37 s on 16 vCPUs (Intel Xeon).", "r²SCAN+rVV10 single point (78 atoms, 60 k-points): 82 s on 16 vCPUs (Intel Xeon).", "Together these used 32 vCPU-minutes."]}}